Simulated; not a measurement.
{"formula": "MnRh3S4", "space_group": "P-43m", "property": "orbital make-up of the electronic states", "method": {"name": "r²SCAN, with Löwdin's projections of the states", "program": "our DFT code", "known_error": "In our tests on 61 crystals, our DFT code and VASP agreed within 0.05 eV on a centre and 1 point on a share nine times in ten, but another choice of orbitals often changes a share by 10 to 60% of itself, and typically moves a centre by 0.1 eV, or by 0.3 for an early metal's d and 0.7 for a metal's p."}, "notes": ["Our DFT code projects the states on free atoms' orbitals, made orthogonal by Löwdin's method, and our own script averages over energy, so counts and shares are approximate.", "A shell's centre is the mean energy of the middle 80% of its filled states, over all its element's atoms, and its marks are the means around their 10% and 90% points. Its count includes its share of the bonds, so a formally empty shell has one too.", "Energies are from the Fermi level, and states are counted down to −12 eV, or −17 for S 3p. A shell may have gaps between its marks, so its centre is a mean and needn't be a level. Weight in a distant band can pull a mark far out, and the centre too.", "Densities of states are of both spins, and are converged to about 5%, except beside narrow peaks and in dips. Those at the Fermi level are averaged over about 0.1 eV, so beside a steep edge they take in its tail.", "The rest of the states lies in shells that aren't named, such as most elements' outer s, or in no orbital, as between the atoms. Most metals' empty p shells aren't projected on, so their neighbours' counts and shares take in part of that weight.", "The remaining notes are on the crystal's structure and ground state.", "Without a U, r²SCAN can turn an insulating sulfide or selenide with moments into a metal, as r²SCAN did GaV₄S₈ in our tests, though most such metals had no gap in HSE06 either.", "r²SCAN can give a metal moments that are too large, or that the real one lacks, and can choose the wrong order."], "caution": "The crystal's structure or ground state is in some doubt; see the notes after the results.", "structure": {"cell": {"a": 5.385}, "sites": [["Mn", "1a", 0, 0, 0], ["Rh", "3d", 0.5, 0, 0], ["S", "4e", 0.2362, 0.2362, 0.2362]], "relaxed_in": "r²SCAN", "starting_structure": "a calculated one from the Alexandria database"}, "values": {"filled_shells": {"Mn 3d": {"electrons_per_atom": 5.9, "centre_eV": -2.69, "lower_mark_eV": -5.9, "upper_mark_eV": -0.7}, "Rh 4d": {"electrons_per_atom": 8.1, "centre_eV": -3.15, "lower_mark_eV": -6.2, "upper_mark_eV": -0.9}, "S 3p": {"electrons_per_atom": 4.3, "centre_eV": -5.35, "lower_mark_eV": -6.7, "upper_mark_eV": -1.8}}, "states_at_the_fermi_level_per_eV_per_atom": 0.73, "mean_states_per_eV_per_atom_in_ranges_from_the_fermi_level": {"−1.5 to 0 eV": 0.66, "−0.3 to 0 eV": 0.64, "0 to 0.3 eV": 0.72, "0 to 1.5 eV": 0.68}, "shares_at_the_fermi_level_percent": {"Rh 4d": 44, "S 3p": 33, "Mn 3d": 17, "the rest": 6}, "states_at_the_fermi_level_per_eV_per_atom_of_its_element": {"Mn 3d": 0.98, "Rh 4d": 0.87, "S 3p": 0.48}}, "ground_state": {"method": "r²SCAN", "program": "our DFT code", "energy_above_hull_meV_per_atom": 284, "magnetic_order": "antiferromagnetic", "kind_of_order_is_decided_in_this_method": false}, "notes_on_the_results": {"notes": ["Within 1.5 eV of the Fermi level the density of states, per eV and atom and averaged over about 0.1 eV, is highest (0.92) at the upper end of that range. Within 1.5 eV of the Fermi level it is lowest (0.44) at −1.05 eV.", "The remaining notes are on the crystal's structure and ground state.", "The magnetic order is undecided, since the lowest states are too close to rank with confidence.", "In its magnetic order, a distortion strains the crystal by up to 0.5%, which is averaged out in the structure that is given."]}, "run_times": {"this_property": ["Our DFT code, r²SCAN single point with density of states (16 atoms, 175 k-points, 972-point k-mesh for the density of states, spin-polarised): 2.0 min on 16 vCPUs (AMD EPYC)."]}}